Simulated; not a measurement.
{"formula": "ZrWO4", "space_group": "I4_1/amd", "property": "thermal expansion", "method": {"name": "the quasi-harmonic approximation to first order (Grüneisen's relation), by finite displacements in r²SCAN+U", "program": "The DFT code for the forces and stresses, with our own scripts for the phonons and their sums", "known_error": "In our test of r²SCAN on 31 insulators without moments, mostly simple and all bonded in three dimensions, the mean coefficient near 300 K was typically 9% from the measured one, and nine in ten were within 20%, while the seven whose axes were compared, all uniaxial, were typically 1 × 10⁻⁶/K off along an axis and 4 at worst, which a crystal that expands more may exceed."}, "notes": ["The phonons are frozen waves at 3 special wavevectors, in supercells of up to 48 atoms, with the crystal pulled and pushed by up to 0.8%.", "The modes and the stiffness are kept as at 0 K, so above 300 K a real crystal's coefficient usually rises further than these do.", "The full quasi-harmonic approximation, which lets the crystal soften as it swells, tends to overshoot in insulators. Here the full approximation takes each frequency as a straight line in the strain. In our test on seven cubic crystals, a fifth to a third of its rise over the first-order value came from that simplification.", "The listed modes are at the volume of 0 K, and their Grüneisen parameters are for pressure from all sides. A single mode's is less sure than a group's, above all at a low frequency.", "Left out are defects, melting and other changes of phase, and any anharmonicity beyond the modes' shift with strain.", "The spins are held in their order of 0 K at every temperature, so the change of volume as that order is lost, as in Invar, is left out too, as is their heat capacity.", "Heat's excitation of an ion's low-lying d or f levels isn't calculated, so where such levels are unequally filled the axes can be far off.", "A mean coefficient is over the directions, and at one temperature unless a range is named. The bulk moduli are Reuss's bound. Those at 0 and 300 K are the static lattice's at those temperatures' volumes, so they have only the softening that comes from swelling. The modes are grouped by frequency, and their Grüneisen parameters are weighted by heat capacity. Those, the thermal pressures and any compliances are at the volume of 0 K with zero-point motion, and the mean coefficient is the thermal pressure over three times the modulus there.", "Wavevectors q are in the reciprocal axes of the conventional cell.", "The values leave out spin–orbit coupling.", "The remaining notes are on the crystal's structure and ground state.", "The gap in r²SCAN+U may be too narrow, but a U on Mo or W can also open a gap in a crystal that is really a metal.", "The magnetic orders were compared without spin–orbit coupling, which is strong on W, and can change which is lowest.", "r²SCAN+U can choose the wrong magnetic order, or give one to a crystal that really has none."], "caution": "The crystal's structure or ground state is in some doubt; see the notes after the results.", "structure": {"origin_choice": 2, "cell": {"a": 5.026, "c": 10.055}, "sites": [["Zr", "4a", 0, 0.75, 0.125], ["W", "4b", 0, 0.25, 0.375], ["O", "16f", 0.2561, 0, 0]], "relaxed_in": "r²SCAN+U (U = 3 eV on W)", "starting_structure": "a calculated one from the Alexandria database"}, "values": {"mean_linear_expansion_at_300_K_1e-6_per_K": 7.8, "expansion_by_axis_at_300_K_1e-6_per_K": {"a": 7.9, "b": 7.9, "c": 7.7}, "thermal_pressure_by_axis_at_300_K_MPa_per_K": {"a": 6.4, "b": 6.4, "c": 6.3}, "compliances_at_0_K_per_TPa": {"S11 + S12": 1.59, "S13": -0.36, "S33": 1.94}, "mean_linear_expansion_by_temperature_1e-6_per_K": {"100 K": 3.3, "200 K": 6.3, "300 K": 7.8, "400 K": 8.5, "500 K": 8.9, "700 K": 9.3, "1000 K": 9.5, "1300 K": 9.6}, "mean_linear_expansion_from_300_to_1000_K_1e-6_per_K": 9.1, "fully_quasi_harmonic_expansion_at_300_K_1e-6_per_K": 8.2, "mean_gruneisen_parameter_at_300_K": 2.18, "mean_frequency_by_third_of_the_modes_cm-1": {"lowest": 162, "middle": 381, "highest": 583}, "gruneisen_parameter_by_third_of_the_modes": {"lowest": 2.7, "middle": 2.1, "highest": 1.4}, "part_of_mean_expansion_by_third_of_the_modes_1e-6_per_K": {"lowest": 4.0, "middle": 2.6, "highest": 1.2}, "thermal_pressure_at_300_K_MPa_per_K": 6.4, "zero_point_swelling_percent_of_volume": 0.68, "volume_at_300_K_Å3_per_atom": 10.7, "density_at_300_K_g_per_cm3": 8.77, "static_bulk_modulus_GPa": 279, "bulk_modulus_at_0_K_GPa": 272, "bulk_modulus_at_300_K_GPa": 268, "heat_capacity_at_constant_pressure_at_300_K_J_per_K_mol_atoms": 19.0, "specific_heat_at_300_K_J_per_g_K": 0.336, "calculated_wavevectors": [{"at": "q = (0, 0, 1/2)", "percent_of_zone": 25.0, "modes_as_cm-1_and_gruneisen_parameter": [[57, 1.3], [57, 1.3], [119, 1.6], [134, 2.5], [134, 2.5], [138, 10.0], [142, 9.8], [143, 2.9], [160, 2.4], [170, 2.39], [170, 2.39], [269, 3.32], [286, 1.49], [286, 1.49], [293, 1.19], [316, 2.76], [316, 2.76], [332, 2.64], [332, 2.64], [340, 2.57], [353, 2.45], [401, 2.07], [401, 2.07], [524, 1.49], [524, 1.49], [544, 1.54], [567, 1.4], [567, 1.4], [574, 1.35], [582, 1.35], [590, 1.44], [590, 1.44], [640, 1.21], [673, 1.27], [678, 1.19], [685, 1.24]]}, {"at": "q = (1/2, 0, 0)", "percent_of_zone": 50.0, "modes_as_cm-1_and_gruneisen_parameter": [[100, 1.9], [106, 1.9], [126, 2.7], [131, 2.1], [144, 2.6], [154, 3.7], [154, 2.3], [178, 5.5], [201, 1.59], [234, 1.5], [239, 1.68], [242, 1.72], [274, 1.5], [301, 3.16], [312, 3.01], [313, 2.97], [318, 2.92], [331, 2.72], [425, 1.62], [428, 1.63], [452, 1.77], [453, 1.7], [457, 1.75], [475, 1.68], [487, 1.65], [492, 1.7], [510, 1.62], [569, 1.43], [569, 1.3], [581, 1.39], [586, 1.28], [592, 1.33], [628, 1.34], [643, 1.3], [661, 1.21], [668, 1.24]]}, {"at": "q = (1/2, 1/2, 1/2)", "percent_of_zone": 25.0, "modes_as_cm-1_and_gruneisen_parameter": [[130, 2.3], [130, 2.3], [131, 2.2], [131, 2.2], [140, 1.7], [140, 1.7], [154, 2.1], [154, 2.1], [230, 2.5], [230, 2.5], [244, 2.58], [244, 2.58], [353, 2.5], [353, 2.5], [369, 2.25], [369, 2.25], [446, 1.76], [446, 1.76], [449, 1.78], [449, 1.78], [449, 1.49], [449, 1.49], [464, 1.45], [464, 1.45], [510, 1.61], [510, 1.61], [519, 1.58], [519, 1.58], [556, 1.32], [556, 1.32], [564, 1.4], [564, 1.4], [612, 1.35], [612, 1.35], [615, 1.27], [615, 1.27]]}]}, "ground_state": {"method": "r²SCAN+U", "program": "dft", "energy_above_hull_meV_per_atom": 42, "magnetic_order": "ferromagnetic"}, "notes_on_the_results": {"notes": ["As a check, a set that samples the zone more coarsely (one special wavevector, in a supercell of 24 atoms) gives a mean coefficient of 7.3 × 10⁻⁶/K and a mean Grüneisen parameter of 2.06, both at 300 K. Along an axis the two sets' coefficients differ by up to 0.7 × 10⁻⁶/K. Both sets were chosen by the learned potential PET-OMat, which gives 8.7 × 10⁻⁶/K for the mean coefficient at 300 K, on a structure that the potential relaxed and DFT didn't.", "In the coarser set of wavevectors, the Grüneisen parameters of the groups of modes differ by up to 0.43, and their mean frequencies by up to 7%.", "No mode at these wavevectors has a negative Grüneisen parameter.", "In DFT the crystal has no imaginary mode at the wavevectors that were calculated for these numbers, near the volume that zero-point motion gives it. It is stable throughout the zone in the learned potential PET-OMat, on a structure that the potential relaxed and DFT didn't.", "A separate calculation of its harmonic spectrum, by frozen waves, found no imaginary mode at its own wavevectors.", "The remaining notes are on the crystal's structure and ground state.", "A U works against bonds between atoms of Mo or W, and favours moments in their place. In this crystal, atoms of Mo or W have moments, and their polyhedra share edges or faces. Not all such neighbours really bond. But if these do, their moments, their couplings and the gap may be false, and a form with shorter bonds may be more stable. An oxide may also seem much more stable than it is: of 36 with such moments, the U lowered the energy above the hull in 28, and by over 100 meV per atom in 11."]}, "run_times": {"this_property": ["The learned potential PET-OMat, relaxation, and quasi-harmonic phonons in supercells (12-atom unit cell): 74 s on 4 vCPUs (AMD EPYC).", "r²SCAN+U single point, 12 runs (12 atoms, 200 k-points, spin-polarised): 16 to 25 s each on 4 vCPUs (Intel Xeon), summing to 4.3 min.", "r²SCAN+U single point, 88 runs (spin-polarised): from 18 s (24 atoms, 72 k-points) to 2.7 min (48 atoms, 32 k-points) on 16 vCPUs, summing to 88 min.", "Together these used 24 vCPU-hours."]}}